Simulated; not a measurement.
{"material": "amorphous Sc₀.₆Tm₀.₄O₁.₀₉N₀.₂₇ on GaN", "family": "amorphous insulators on GaN and silicon carbide", "design": {"channel": "GaN", "host": "Sc", "guest": "Tm", "share": 0.4, "nitrogen": 0.2}, "what": "one periodic stack of amorphous Sc₀.₆Tm₀.₄O₁.₀₉N₀.₂₇ and GaN(0001), with two interfaces", "formula": "Ga120Sc28Tm19H18N135O57", "method": "Quenched from the melt with the learned potential PET-MAD, and partly relaxed in r²SCAN (our DFT code) with the channel's inner planes held. The barriers use this stack's line-up, HSE06 edges for the channel, and dielectric-dependent PBE0 edges for the vibrating glass. The channel is two mirrored halves, whose backs are capped with hydrogen and face each other across a gap.", "check_against_measurements": {"summary": "Barriers for holes were compared with 18 photoemission values from three groups, mostly of simple oxides on GaN. A change of insulator within one group's values was 0.63 eV off, against 1.03 eV for predicting no change, but among the metal oxides alone it was hardly better than predicting no change. Barriers for electrons failed the same check (1.6 eV off, no better than no change), and oxynitrides, the interface's own dipole and the other properties are unchecked.", "properties": {"barrier for holes": {"bar": "missed, with an error in a change of 0.63 eV, where 0.5 was allowed and predicting no change gives 1.03", "least_change_taken_as_resolved": "0.65 eV"}}, "failed": {"barrier for electrons": "an error in a change of 1.63 eV, against a bar of 0.50 and 1.60 for predicting no change"}}, "known_limit": "Against 12 measured cases on GaN and SiC, ten of this method's conduction edges were within about 0.8 eV, as often high as low. MgO's was about 3 eV too low, and that of an oxide of Al and Ti 1.5 eV too high. So a change in the barrier for electrons between insulators was no better than predicting none. Where our DFT code holds a lanthanide's 4f shell in the core, it uses pslibrary's PAW files with an added f projector. That projector was set by agreement with VASP, so a repeat in VASP isn't wholly independent.", "caveats": ["The learned potential treated Tm as Lu. DFT has Tm with its 4f shell in the core, so the edges leave out any 4f levels.", "By our own rule, a cell is partly crystallised if its cations' strongest Bragg peak is over half a perfect crystal's. Glassy ones have 0.15 to 0.4 of it, and some lie between.", "The hybrid's gaps of these glasses can miss those of real films by about 2 eV either way. Silica's is 9.9 eV against a measured 8.9 (Afanas'ev and Stesmans, 2000), and MgO's barriers on GaN are 2.3 eV for holes and 0.1 for electrons, against a measured 1.2 and 2.8 (Supardan and colleagues, 2019)."], "quench_ps": 13.8, "partly_crystallised": false, "strongest_bragg_peak_of_the_cations": 0.237, "barriers_ev": {"electrons": 1.882, "holes": -0.67}, "r2scan_gap_at_one_k_point_ev": 1.01, "largest_force_left_ev_angstrom": 0.084, "structure_from_learned_potential": {"lattice_angstrom": [[9.567, 5.524, 0.0], [-9.567, 5.524, 0.0], [0.0, 0.0, 46.945]], "sites_fractional": [["Ga", 0.0025, 0.498, 0.5989], ["Ga", 0.1677, 0.8305, 0.5969], ["Ga", 0.9954, 0.993, 0.5989], ["Ga", 0.1589, 0.3218, 0.5981], ["Ga", 0.331, 0.6601, 0.6005], ["Ga", 0.333, 0.1663, 0.5968], ["Ga", 0.4908, 0.492, 0.595], ["Ga", 0.6643, 0.8286, 0.5996], ["Ga", 0.4952, 0.9962, 0.5985], ["Ga", 0.6646, 0.3276, 0.5947], ["Ga", 0.8297, 0.6612, 0.5886], ["Ga", 0.8251, 0.1552, 0.5992], ["N", 0.1667, 0.6626, 0.5849], ["N", 0.3318, 0.9979, 0.5837], ["N", 0.162, 0.158, 0.5842], ["N", 0.3234, 0.4928, 0.5837], ["N", 0.4961, 0.8281, 0.5854], ["N", 0.4995, 0.3303, 0.5823], ["N", 0.662, 0.6615, 0.5833], ["N", 0.8301, 0.9928, 0.5841], ["N", 0.6623, 0.159, 0.5836], ["N", 0.8362, 0.4969, 0.5834], ["N", 0.9987, 0.829, 0.5838], ["N", 0.9926, 0.3271, 0.5851], ["Ga", 0.1673, 0.6657, 0.5429], ["Ga", 0.3343, 0.0003, 0.5422], ["Ga", 0.1661, 0.1659, 0.5425], ["Ga", 0.3308, 0.4994, 0.5424], ["Ga", 0.499, 0.8325, 0.5433], ["Ga", 0.4995, 0.3326, 0.5414], ["Ga", 0.6642, 0.6669, 0.5411], ["Ga", 0.833, 0.9993, 0.5428], ["Ga", 0.6662, 0.1643, 0.5422], ["Ga", 0.8345, 0.4978, 0.541], ["Ga", 0.0023, 0.8357, 0.5414], ["Ga", 0.9988, 0.3321, 0.5431], ["N", 0.0, 0.5, 0.5287], ["N", 0.1667, 0.8333, 0.5287], ["N", 0.0, 0.0, 0.5287], ["N", 0.1667, 0.3333, 0.5287], ["N", 0.3333, 0.6667, 0.5287], ["N", 0.3333, 0.1667, 0.5287], ["N", 0.5, 0.5, 0.5287], ["N", 0.6667, 0.8333, 0.5287], ["N", 0.5, 0.0, 0.5287], ["N", 0.6667, 0.3333, 0.5287], ["N", 0.8333, 0.6667, 0.5287], ["N", 0.8333, 0.1667, 0.5287], ["Ga", 0.0, 0.5, 0.487], ["Ga", 0.1667, 0.8333, 0.487], ["Ga", 0.0, 0.0, 0.487], ["Ga", 0.1667, 0.3333, 0.487], ["Ga", 0.3333, 0.6667, 0.487], ["Ga", 0.3333, 0.1667, 0.487], ["Ga", 0.5, 0.5, 0.487], ["Ga", 0.6667, 0.8333, 0.487], ["Ga", 0.5, 0.0, 0.487], ["Ga", 0.6667, 0.3333, 0.487], ["Ga", 0.8333, 0.6667, 0.487], ["Ga", 0.8333, 0.1667, 0.487], ["N", 0.1667, 0.6667, 0.4734], ["N", 0.3333, 1.0, 0.4734], ["N", 0.1667, 0.1667, 0.4734], ["N", 0.3333, 0.5, 0.4734], ["N", 0.5, 0.8333, 0.4734], ["N", 0.5, 0.3333, 0.4734], ["N", 0.6667, 0.6667, 0.4734], ["N", 0.8333, 1.0, 0.4734], ["N", 0.6667, 0.1667, 0.4734], ["N", 0.8333, 0.5, 0.4734], ["N", 0.0, 0.8333, 0.4734], ["N", 1.0, 0.3333, 0.4734], ["Ga", 0.1667, 0.6667, 0.4317], ["Ga", 0.3333, 1.0, 0.4317], ["Ga", 0.1667, 0.1667, 0.4317], ["Ga", 0.3333, 0.5, 0.4317], ["Ga", 0.5, 0.8333, 0.4317], ["Ga", 0.5, 0.3333, 0.4317], ["Ga", 0.6667, 0.6667, 0.4317], ["Ga", 0.8333, 1.0, 0.4317], ["Ga", 0.6667, 0.1667, 0.4317], ["Ga", 0.8333, 0.5, 0.4317], ["Ga", 0.0, 0.8333, 0.4317], ["Ga", 1.0, 0.3333, 0.4317], ["N", 0.0, 0.5, 0.4181], ["N", 0.1667, 0.8333, 0.4181], ["N", 0.0, 0.0, 0.4181], ["N", 0.1667, 0.3333, 0.4181], ["N", 0.3333, 0.6667, 0.4181], ["N", 0.3333, 0.1667, 0.4181], ["N", 0.5, 0.5, 0.4181], ["N", 0.6667, 0.8333, 0.4181], ["N", 0.5, 0.0, 0.4181], ["N", 0.6667, 0.3333, 0.4181], ["N", 0.8333, 0.6667, 0.4181], ["N", 0.8333, 0.1667, 0.4181], ["Ga", 0.0, 0.5, 0.3764], ["Ga", 0.1667, 0.8333, 0.3764], ["Ga", 0.0, 0.0, 0.3764], ["Ga", 0.1667, 0.3333, 0.3764], ["Ga", 0.3333, 0.6667, 0.3764], ["Ga", 0.3333, 0.1667, 0.3764], ["Ga", 0.5, 0.5, 0.3764], ["Ga", 0.6667, 0.8333, 0.3764], ["Ga", 0.5, 0.0, 0.3764], ["Ga", 0.6667, 0.3333, 0.3764], ["Ga", 0.8333, 0.6667, 0.3764], ["Ga", 0.8333, 0.1667, 0.3764], ["N", 0.1667, 0.6667, 0.3627], ["N", 0.3333, 1.0, 0.3627], ["N", 0.1667, 0.1667, 0.3627], ["N", 0.3333, 0.5, 0.3627], ["N", 0.5, 0.8333, 0.3627], ["N", 0.5, 0.3333, 0.3627], ["N", 0.6667, 0.6667, 0.3627], ["N", 0.8333, 1.0, 0.3627], ["N", 0.6667, 0.1667, 0.3627], ["N", 0.8333, 0.5, 0.3627], ["N", 0.0, 0.8333, 0.3627], ["N", 1.0, 0.3333, 0.3627], ["H", 0.3333, 1.0, 0.341], ["H", 0.1667, 0.1667, 0.341], ["H", 0.3333, 0.5, 0.341], ["H", 0.5, 0.8333, 0.341], ["H", 0.6667, 0.6667, 0.341], ["H", 0.6667, 0.1667, 0.341], ["H", 0.8333, 0.5, 0.341], ["H", 0.0, 0.8333, 0.341], ["H", 1.0, 0.3333, 0.341], ["Ga", 0.0018, 0.5045, 0.0004], ["Ga", 0.1685, 0.8382, 0.0092], ["Ga", 0.0009, 0.0119, 0.0028], ["Ga", 0.1675, 0.3395, 0.9988], ["Ga", 0.3344, 0.6736, 0.9984], ["Ga", 0.3304, 0.1742, 0.0001], ["Ga", 0.5029, 0.5069, 0.0068], ["Ga", 0.6728, 0.8437, 0.9956], ["Ga", 0.5035, 0.0108, 0.0008], ["Ga", 0.6705, 0.345, 0.0013], ["Ga", 0.8412, 0.6772, 0.997], ["Ga", 0.8324, 0.1764, 0.9966], ["N", 0.1674, 0.6703, 0.0152], ["N", 0.3344, 0.0087, 0.0142], ["N", 0.1698, 0.1769, 0.0147], ["N", 0.3348, 0.5062, 0.0136], ["N", 0.5031, 0.841, 0.0125], ["N", 0.4988, 0.3372, 0.0147], ["N", 0.6733, 0.6742, 0.0121], ["N", 0.8319, 0.0097, 0.0134], ["N", 0.6679, 0.1767, 0.014], ["N", 0.838, 0.5115, 0.0134], ["N", 0.0008, 0.8408, 0.0143], ["N", 0.0019, 0.3385, 0.0131], ["Ga", 0.1668, 0.6647, 0.0566], ["Ga", 0.3361, 0.0031, 0.0566], ["Ga", 0.1674, 0.1686, 0.0558], ["Ga", 0.3315, 0.5002, 0.0558], ["Ga", 0.5011, 0.834, 0.0543], ["Ga", 0.5001, 0.3326, 0.0564], ["Ga", 0.6698, 0.6702, 0.0551], ["Ga", 0.8315, 0.0016, 0.0547], ["Ga", 0.6682, 0.168, 0.0552], ["Ga", 0.8344, 0.5019, 0.0551], ["Ga", 0.9976, 0.8335, 0.0565], ["Ga", 0.9994, 0.3326, 0.0547], ["N", 0.0, 0.5, 0.069], ["N", 0.1667, 0.8333, 0.069], ["N", 0.0, 0.0, 0.069], ["N", 0.1667, 0.3333, 0.069], ["N", 0.3333, 0.6667, 0.069], ["N", 0.3333, 0.1667, 0.069], ["N", 0.5, 0.5, 0.069], ["N", 0.6667, 0.8333, 0.069], ["N", 0.5, 0.0, 0.069], ["N", 0.6667, 0.3333, 0.069], ["N", 0.8333, 0.6667, 0.069], ["N", 0.8333, 0.1667, 0.069], ["Ga", 0.0, 0.5, 0.1106], ["Ga", 0.1667, 0.8333, 0.1106], ["Ga", 0.0, 0.0, 0.1106], ["Ga", 0.1667, 0.3333, 0.1106], ["Ga", 0.3333, 0.6667, 0.1106], ["Ga", 0.3333, 0.1667, 0.1106], ["Ga", 0.5, 0.5, 0.1106], ["Ga", 0.6667, 0.8333, 0.1106], ["Ga", 0.5, 0.0, 0.1106], ["Ga", 0.6667, 0.3333, 0.1106], ["Ga", 0.8333, 0.6667, 0.1106], ["Ga", 0.8333, 0.1667, 0.1106], ["N", 0.1667, 0.6667, 0.1243], ["N", 0.3333, 1.0, 0.1243], ["N", 0.1667, 0.1667, 0.1243], ["N", 0.3333, 0.5, 0.1243], ["N", 0.5, 0.8333, 0.1243], ["N", 0.5, 0.3333, 0.1243], ["N", 0.6667, 0.6667, 0.1243], ["N", 0.8333, 1.0, 0.1243], ["N", 0.6667, 0.1667, 0.1243], ["N", 0.8333, 0.5, 0.1243], ["N", 0.0, 0.8333, 0.1243], ["N", 1.0, 0.3333, 0.1243], ["Ga", 0.1667, 0.6667, 0.166], ["Ga", 0.3333, 1.0, 0.166], ["Ga", 0.1667, 0.1667, 0.166], ["Ga", 0.3333, 0.5, 0.166], ["Ga", 0.5, 0.8333, 0.166], ["Ga", 0.5, 0.3333, 0.166], ["Ga", 0.6667, 0.6667, 0.166], ["Ga", 0.8333, 1.0, 0.166], ["Ga", 0.6667, 0.1667, 0.166], ["Ga", 0.8333, 0.5, 0.166], ["Ga", 0.0, 0.8333, 0.166], ["Ga", 1.0, 0.3333, 0.166], ["N", 0.0, 0.5, 0.1796], ["N", 0.1667, 0.8333, 0.1796], ["N", 0.0, 0.0, 0.1796], ["N", 0.1667, 0.3333, 0.1796], ["N", 0.3333, 0.6667, 0.1796], ["N", 0.3333, 0.1667, 0.1796], ["N", 0.5, 0.5, 0.1796], ["N", 0.6667, 0.8333, 0.1796], ["N", 0.5, 0.0, 0.1796], ["N", 0.6667, 0.3333, 0.1796], ["N", 0.8333, 0.6667, 0.1796], ["N", 0.8333, 0.1667, 0.1796], ["Ga", 0.0, 0.5, 0.2213], ["Ga", 0.1667, 0.8333, 0.2213], ["Ga", 0.0, 0.0, 0.2213], ["Ga", 0.1667, 0.3333, 0.2213], ["Ga", 0.3333, 0.6667, 0.2213], ["Ga", 0.3333, 0.1667, 0.2213], ["Ga", 0.5, 0.5, 0.2213], ["Ga", 0.6667, 0.8333, 0.2213], ["Ga", 0.5, 0.0, 0.2213], ["Ga", 0.6667, 0.3333, 0.2213], ["Ga", 0.8333, 0.6667, 0.2213], ["Ga", 0.8333, 0.1667, 0.2213], ["N", 0.1667, 0.6667, 0.2349], ["N", 0.3333, 1.0, 0.2349], ["N", 0.1667, 0.1667, 0.2349], ["N", 0.3333, 0.5, 0.2349], ["N", 0.5, 0.8333, 0.2349], ["N", 0.5, 0.3333, 0.2349], ["N", 0.6667, 0.6667, 0.2349], ["N", 0.8333, 1.0, 0.2349], ["N", 0.6667, 0.1667, 0.2349], ["N", 0.8333, 0.5, 0.2349], ["N", 0.0, 0.8333, 0.2349], ["N", 1.0, 0.3333, 0.2349], ["H", 0.3333, 1.0, 0.2567], ["H", 0.1667, 0.1667, 0.2567], ["H", 0.3333, 0.5, 0.2567], ["H", 0.5, 0.8333, 0.2567], ["H", 0.6667, 0.6667, 0.2567], ["H", 0.6667, 0.1667, 0.2567], ["H", 0.8333, 0.5, 0.2567], ["H", 0.0, 0.8333, 0.2567], ["H", 1.0, 0.3333, 0.2567], ["Sc", 0.3945, 0.7554, 0.7776], ["O", 0.36, 0.1786, 0.7553], ["Tm", 0.0945, 0.8316, 0.8303], ["Tm", 0.0882, 0.6988, 0.6703], ["O", 0.108, 0.9592, 0.9184], ["O", 0.3338, 0.4642, 0.691], ["Sc", 0.3238, 0.0144, 0.6572], ["Sc", 0.8431, 0.5083, 0.9397], ["Sc", 0.3545, 0.2788, 0.7194], ["O", 0.602, 0.8737, 0.7577], ["O", 0.6695, 0.7117, 0.7978], ["O", 0.4349, 0.1573, 0.9039], ["O", 0.4807, 0.9917, 0.6394], ["N", 0.6536, 0.8038, 0.6394], ["Tm", 0.5388, 0.3637, 0.6574], ["N", 0.8807, 0.5219, 0.7485], ["Tm", 0.9024, 0.4774, 0.8752], ["O", 0.3382, 0.8426, 0.7476], ["O", 0.8548, 0.3375, 0.7968], ["O", 0.5779, 0.5011, 0.8658], ["O", 0.3234, 0.6323, 0.6401], ["O", 0.6848, 0.3435, 0.6334], ["O", 0.1212, 0.2818, 0.6368], ["O", 0.8884, 0.7062, 0.9573], ["O", 0.1448, 0.1254, 0.7222], ["O", 0.6237, 0.1853, 0.7471], ["Tm", 0.1102, 0.7004, 0.746], ["N", 0.8957, 0.6733, 0.8084], ["Sc", 0.1606, 0.1757, 0.9375], ["O", 0.0074, 0.5028, 0.64], ["O", 0.9716, 0.9637, 0.6381], ["Sc", 0.0717, 0.2935, 0.8822], ["O", 0.0513, 0.9802, 0.8498], ["Tm", 0.3928, 0.2621, 0.8037], ["O", 0.5289, 0.7649, 0.6945], ["Sc", 0.5099, 0.2062, 0.9437], ["Sc", 0.1686, 0.5081, 0.9386], ["O", 0.8662, 0.9455, 0.6909], ["Sc", 0.7072, 0.3497, 0.7734], ["Tm", 0.1304, 0.7945, 0.937], ["Sc", 0.1965, 0.6875, 0.8803], ["O", 0.5457, 0.1763, 0.8005], ["O", 0.5655, 0.1252, 0.8575], ["Sc", 0.8148, 0.7953, 0.6605], ["N", 0.3099, 0.6737, 0.9597], ["Sc", 0.8652, 0.7683, 0.7734], ["O", 0.7258, 0.3565, 0.9081], ["O", 0.1769, 0.8409, 0.6358], ["O", 0.9771, 0.2927, 0.6837], ["Sc", 0.688, 0.8856, 0.7204], ["N", 0.2002, 0.4995, 0.8933], ["O", 0.4631, 0.4706, 0.6331], ["Sc", 0.5551, 0.5712, 0.7641], ["Sc", 0.4249, 0.0461, 0.7662], ["Sc", 0.6905, 0.5675, 0.8253], ["N", 0.9255, 0.9681, 0.783], ["Sc", 0.624, 0.9585, 0.6583], ["O", 0.1647, 0.6128, 0.7843], ["Sc", 0.8322, 0.324, 0.6556], ["O", 0.6082, 0.9829, 0.9067], ["O", 0.3348, 0.1881, 0.9606], ["N", 0.0654, 0.6139, 0.8454], ["O", 0.2034, 0.9055, 0.6906], ["O", 0.0441, 0.8535, 0.745], ["Sc", 0.4483, 0.9915, 0.8895], ["Sc", 0.4981, 0.627, 0.6599], ["Sc", 0.0481, 0.9307, 0.7061], ["O", 0.9585, 0.1202, 0.9137], ["O", 0.4939, 0.8896, 0.8086], ["Sc", 0.5719, 0.313, 0.8728], ["O", 0.0058, 0.5204, 0.9612], ["Tm", 0.7915, 0.1657, 0.9168], ["O", 0.232, 0.2545, 0.8963], ["O", 0.4931, 0.0307, 0.9614], ["O", 0.3786, 0.2358, 0.8495], ["Tm", 0.3445, 0.6251, 0.7179], ["O", 0.7383, 0.4097, 0.8442], ["N", 0.2798, 0.9045, 0.8604], ["O", 0.8156, 0.2104, 0.9595], ["O", 0.3144, 0.8304, 0.9143], ["O", 0.5428, 0.4373, 0.7313], ["N", 0.7614, 0.3695, 0.6926], ["Tm", 0.4981, 0.8519, 0.9426], ["Tm", 0.9347, 0.3948, 0.7192], ["Tm", 0.8766, 0.8993, 0.9352], ["O", 0.1296, 0.3124, 0.8406], ["Tm", 0.0104, 0.1013, 0.8213], ["O", 0.1725, 0.3432, 0.9591], ["Sc", 0.71, 0.9116, 0.7948], ["O", 0.3983, 0.4681, 0.818], ["N", 0.3684, 0.5646, 0.7606], ["Sc", 0.6036, 0.1814, 0.7065], ["Tm", 0.7506, 0.211, 0.8334], ["O", 0.6585, 0.3811, 0.9631], ["N", 0.1314, 0.5854, 0.7062], ["O", 0.6635, 0.0432, 0.6976], ["O", 0.8014, 0.056, 0.8252], ["Sc", 0.4164, 0.0022, 0.8269], ["Sc", 0.978, 0.5427, 0.8066], ["O", 0.0194, 0.0283, 0.9646], ["Tm", 0.3587, 0.4224, 0.8624], ["N", 0.8, 0.1313, 0.6394], ["Sc", 0.1358, 0.0549, 0.7653], ["O", 0.9277, 0.7281, 0.6859], ["O", 0.4368, 0.1971, 0.6903], ["Tm", 0.2183, 0.0642, 0.8795], ["O", 0.6554, 0.5864, 0.6733], ["N", 0.2556, 0.9852, 0.7979], ["O", 0.3561, 0.1791, 0.6357], ["N", 0.6849, 0.8484, 0.9563], ["N", 0.0141, 0.6285, 0.9089], ["O", 0.7251, 0.7175, 0.7384], ["Sc", 0.9597, 0.1255, 0.66], ["O", 0.8795, 0.2734, 0.8739], ["Tm", 0.1692, 0.451, 0.6637], ["Tm", 0.2223, 0.4365, 0.7968], ["Tm", 0.7504, 0.5589, 0.713], ["O", 0.5983, 0.4402, 0.7905], ["O", 0.1846, 0.2302, 0.7895]]}, "structure_after_r2scan": {"lattice_angstrom": [[9.567, 5.524, 0.0], [-9.567, 5.524, 0.0], [0.0, 0.0, 46.945]], "sites_fractional": [["Ga", 0.0041, 0.4974, 0.5989], ["Ga", 0.1694, 0.8303, 0.597], ["Ga", 0.997, 0.9925, 0.5986], ["Ga", 0.1603, 0.3208, 0.5982], ["Ga", 0.3326, 0.6593, 0.6007], ["Ga", 0.3346, 0.1654, 0.5971], ["Ga", 0.4923, 0.4908, 0.5951], ["Ga", 0.6663, 0.8281, 0.5996], ["Ga", 0.4966, 0.9952, 0.5988], ["Ga", 0.6659, 0.3267, 0.5947], ["Ga", 0.8309, 0.6606, 0.5887], ["Ga", 0.8262, 0.1536, 0.5993], ["N", 0.1683, 0.6623, 0.5848], ["N", 0.3337, 0.9975, 0.5836], ["N", 0.164, 0.1577, 0.5841], ["N", 0.3246, 0.4919, 0.5838], ["N", 0.4973, 0.8275, 0.5854], ["N", 0.5008, 0.3293, 0.5822], ["N", 0.6629, 0.6602, 0.5831], ["N", 0.832, 0.9921, 0.5838], ["N", 0.6631, 0.158, 0.5835], ["N", 0.8375, 0.4963, 0.5833], ["N", 0.0003, 0.8283, 0.5836], ["N", 0.9943, 0.3265, 0.5849], ["Ga", 0.1676, 0.6657, 0.5431], ["Ga", 0.3346, 0.0004, 0.5425], ["Ga", 0.1665, 0.1659, 0.5427], ["Ga", 0.3307, 0.4993, 0.5426], ["Ga", 0.4991, 0.8325, 0.5436], ["Ga", 0.4996, 0.3325, 0.5416], ["Ga", 0.6642, 0.6668, 0.5414], ["Ga", 0.8331, 0.9993, 0.5429], ["Ga", 0.6661, 0.1639, 0.5424], ["Ga", 0.8346, 0.4977, 0.5412], ["Ga", 0.0026, 0.8357, 0.5416], ["Ga", 0.9989, 0.3319, 0.5433], ["N", 0.0, 0.5, 0.5287], ["N", 0.1667, 0.8333, 0.5287], ["N", 0.0, 0.0, 0.5287], ["N", 0.1667, 0.3333, 0.5287], ["N", 0.3333, 0.6667, 0.5287], ["N", 0.3333, 0.1667, 0.5287], ["N", 0.5, 0.5, 0.5287], ["N", 0.6667, 0.8333, 0.5287], ["N", 0.5, 0.0, 0.5287], ["N", 0.6667, 0.3333, 0.5287], ["N", 0.8333, 0.6667, 0.5287], ["N", 0.8333, 0.1667, 0.5287], ["Ga", 0.0, 0.5, 0.487], ["Ga", 0.1667, 0.8333, 0.487], ["Ga", 0.0, 0.0, 0.487], ["Ga", 0.1667, 0.3333, 0.487], ["Ga", 0.3333, 0.6667, 0.487], ["Ga", 0.3333, 0.1667, 0.487], ["Ga", 0.5, 0.5, 0.487], ["Ga", 0.6667, 0.8333, 0.487], ["Ga", 0.5, 0.0, 0.487], ["Ga", 0.6667, 0.3333, 0.487], ["Ga", 0.8333, 0.6667, 0.487], ["Ga", 0.8333, 0.1667, 0.487], ["N", 0.1667, 0.6667, 0.4734], ["N", 0.3333, 1.0, 0.4734], ["N", 0.1667, 0.1667, 0.4734], ["N", 0.3333, 0.5, 0.4734], ["N", 0.5, 0.8333, 0.4734], ["N", 0.5, 0.3333, 0.4734], ["N", 0.6667, 0.6667, 0.4734], ["N", 0.8333, 1.0, 0.4734], ["N", 0.6667, 0.1667, 0.4734], ["N", 0.8333, 0.5, 0.4734], ["N", 0.0, 0.8333, 0.4734], ["N", 1.0, 0.3333, 0.4734], ["Ga", 0.1667, 0.6667, 0.4317], ["Ga", 0.3333, 1.0, 0.4317], ["Ga", 0.1667, 0.1667, 0.4317], ["Ga", 0.3333, 0.5, 0.4317], ["Ga", 0.5, 0.8333, 0.4317], ["Ga", 0.5, 0.3333, 0.4317], ["Ga", 0.6667, 0.6667, 0.4317], ["Ga", 0.8333, 1.0, 0.4317], ["Ga", 0.6667, 0.1667, 0.4317], ["Ga", 0.8333, 0.5, 0.4317], ["Ga", 0.0, 0.8333, 0.4317], ["Ga", 1.0, 0.3333, 0.4317], ["N", 0.0, 0.5, 0.4181], ["N", 0.1667, 0.8333, 0.4181], ["N", 0.0, 0.0, 0.4181], ["N", 0.1667, 0.3333, 0.4181], ["N", 0.3333, 0.6667, 0.4181], ["N", 0.3333, 0.1667, 0.4181], ["N", 0.5, 0.5, 0.4181], ["N", 0.6667, 0.8333, 0.4181], ["N", 0.5, 0.0, 0.4181], ["N", 0.6667, 0.3333, 0.4181], ["N", 0.8333, 0.6667, 0.4181], ["N", 0.8333, 0.1667, 0.4181], ["Ga", 0.0, 0.5, 0.3764], ["Ga", 0.1667, 0.8333, 0.3764], ["Ga", 0.0, 0.0, 0.3764], ["Ga", 0.1667, 0.3333, 0.3764], ["Ga", 0.3333, 0.6667, 0.3764], ["Ga", 0.3333, 0.1667, 0.3764], ["Ga", 0.5, 0.5, 0.3764], ["Ga", 0.6667, 0.8333, 0.3764], ["Ga", 0.5, 0.0, 0.3764], ["Ga", 0.6667, 0.3333, 0.3764], ["Ga", 0.8333, 0.6667, 0.3764], ["Ga", 0.8333, 0.1667, 0.3764], ["N", 0.1667, 0.6667, 0.3627], ["N", 0.3333, 1.0, 0.3627], ["N", 0.1667, 0.1667, 0.3627], ["N", 0.3333, 0.5, 0.3627], ["N", 0.5, 0.8333, 0.3627], ["N", 0.5, 0.3333, 0.3627], ["N", 0.6667, 0.6667, 0.3627], ["N", 0.8333, 1.0, 0.3627], ["N", 0.6667, 0.1667, 0.3627], ["N", 0.8333, 0.5, 0.3627], ["N", 0.0, 0.8333, 0.3627], ["N", 1.0, 0.3333, 0.3627], ["H", 0.3333, 1.0, 0.341], ["H", 0.1667, 0.1667, 0.341], ["H", 0.3333, 0.5, 0.341], ["H", 0.5, 0.8333, 0.341], ["H", 0.6667, 0.6667, 0.341], ["H", 0.6667, 0.1667, 0.341], ["H", 0.8333, 0.5, 0.341], ["H", 0.0, 0.8333, 0.341], ["H", 1.0, 0.3333, 0.341], ["Ga", 0.9997, 0.4997, 0.0005], ["Ga", 0.168, 0.8363, 0.0091], ["Ga", 0.0014, 0.0111, 0.0025], ["Ga", 0.1674, 0.3386, 0.9982], ["Ga", 0.331, 0.6731, 0.9979], ["Ga", 0.3311, 0.1737, 0.9998], ["Ga", 0.5034, 0.5064, 0.0059], ["Ga", 0.6743, 0.8394, 0.9957], ["Ga", 0.504, 0.0103, 0.0006], ["Ga", 0.6716, 0.3446, 0.0009], ["Ga", 0.8428, 0.6764, 0.997], ["Ga", 0.8316, 0.1718, 0.9969], ["N", 0.164, 0.6673, 0.0154], ["N", 0.3341, 0.0075, 0.0141], ["N", 0.1706, 0.1767, 0.0145], ["N", 0.3352, 0.5066, 0.0131], ["N", 0.503, 0.8398, 0.0122], ["N", 0.4995, 0.337, 0.0144], ["N", 0.6744, 0.6716, 0.0126], ["N", 0.832, 0.0064, 0.0137], ["N", 0.6683, 0.1763, 0.014], ["N", 0.8382, 0.5102, 0.0137], ["N", 0.0015, 0.8408, 0.0144], ["N", 0.0014, 0.3348, 0.0134], ["Ga", 0.1663, 0.6642, 0.0564], ["Ga", 0.336, 0.0031, 0.0562], ["Ga", 0.1675, 0.1688, 0.0554], ["Ga", 0.3316, 0.5002, 0.0552], ["Ga", 0.5012, 0.834, 0.0539], ["Ga", 0.5002, 0.3329, 0.0559], ["Ga", 0.6697, 0.6696, 0.0549], ["Ga", 0.8315, 0.0012, 0.0546], ["Ga", 0.6682, 0.1681, 0.055], ["Ga", 0.8343, 0.5019, 0.0549], ["Ga", 0.9975, 0.8336, 0.0562], ["Ga", 0.9995, 0.332, 0.0546], ["N", 0.0, 0.5, 0.069], ["N", 0.1667, 0.8333, 0.069], ["N", 0.0, 0.0, 0.069], ["N", 0.1667, 0.3333, 0.069], ["N", 0.3333, 0.6667, 0.069], ["N", 0.3333, 0.1667, 0.069], ["N", 0.5, 0.5, 0.069], ["N", 0.6667, 0.8333, 0.069], ["N", 0.5, 0.0, 0.069], ["N", 0.6667, 0.3333, 0.069], ["N", 0.8333, 0.6667, 0.069], ["N", 0.8333, 0.1667, 0.069], ["Ga", 0.0, 0.5, 0.1106], ["Ga", 0.1667, 0.8333, 0.1106], ["Ga", 0.0, 0.0, 0.1106], ["Ga", 0.1667, 0.3333, 0.1106], ["Ga", 0.3333, 0.6667, 0.1106], ["Ga", 0.3333, 0.1667, 0.1106], ["Ga", 0.5, 0.5, 0.1106], ["Ga", 0.6667, 0.8333, 0.1106], ["Ga", 0.5, 0.0, 0.1106], ["Ga", 0.6667, 0.3333, 0.1106], ["Ga", 0.8333, 0.6667, 0.1106], ["Ga", 0.8333, 0.1667, 0.1106], ["N", 0.1667, 0.6667, 0.1243], ["N", 0.3333, 1.0, 0.1243], ["N", 0.1667, 0.1667, 0.1243], ["N", 0.3333, 0.5, 0.1243], ["N", 0.5, 0.8333, 0.1243], ["N", 0.5, 0.3333, 0.1243], ["N", 0.6667, 0.6667, 0.1243], ["N", 0.8333, 1.0, 0.1243], ["N", 0.6667, 0.1667, 0.1243], ["N", 0.8333, 0.5, 0.1243], ["N", 0.0, 0.8333, 0.1243], ["N", 1.0, 0.3333, 0.1243], ["Ga", 0.1667, 0.6667, 0.166], ["Ga", 0.3333, 1.0, 0.166], ["Ga", 0.1667, 0.1667, 0.166], ["Ga", 0.3333, 0.5, 0.166], ["Ga", 0.5, 0.8333, 0.166], ["Ga", 0.5, 0.3333, 0.166], ["Ga", 0.6667, 0.6667, 0.166], ["Ga", 0.8333, 1.0, 0.166], ["Ga", 0.6667, 0.1667, 0.166], ["Ga", 0.8333, 0.5, 0.166], ["Ga", 0.0, 0.8333, 0.166], ["Ga", 1.0, 0.3333, 0.166], ["N", 0.0, 0.5, 0.1796], ["N", 0.1667, 0.8333, 0.1796], ["N", 0.0, 0.0, 0.1796], ["N", 0.1667, 0.3333, 0.1796], ["N", 0.3333, 0.6667, 0.1796], ["N", 0.3333, 0.1667, 0.1796], ["N", 0.5, 0.5, 0.1796], ["N", 0.6667, 0.8333, 0.1796], ["N", 0.5, 0.0, 0.1796], ["N", 0.6667, 0.3333, 0.1796], ["N", 0.8333, 0.6667, 0.1796], ["N", 0.8333, 0.1667, 0.1796], ["Ga", 0.0, 0.5, 0.2213], ["Ga", 0.1667, 0.8333, 0.2213], ["Ga", 0.0, 0.0, 0.2213], ["Ga", 0.1667, 0.3333, 0.2213], ["Ga", 0.3333, 0.6667, 0.2213], ["Ga", 0.3333, 0.1667, 0.2213], ["Ga", 0.5, 0.5, 0.2213], ["Ga", 0.6667, 0.8333, 0.2213], ["Ga", 0.5, 0.0, 0.2213], ["Ga", 0.6667, 0.3333, 0.2213], ["Ga", 0.8333, 0.6667, 0.2213], ["Ga", 0.8333, 0.1667, 0.2213], ["N", 0.1667, 0.6667, 0.2349], ["N", 0.3333, 1.0, 0.2349], ["N", 0.1667, 0.1667, 0.2349], ["N", 0.3333, 0.5, 0.2349], ["N", 0.5, 0.8333, 0.2349], ["N", 0.5, 0.3333, 0.2349], ["N", 0.6667, 0.6667, 0.2349], ["N", 0.8333, 1.0, 0.2349], ["N", 0.6667, 0.1667, 0.2349], ["N", 0.8333, 0.5, 0.2349], ["N", 0.0, 0.8333, 0.2349], ["N", 1.0, 0.3333, 0.2349], ["H", 0.3333, 1.0, 0.2567], ["H", 0.1667, 0.1667, 0.2567], ["H", 0.3333, 0.5, 0.2567], ["H", 0.5, 0.8333, 0.2567], ["H", 0.6667, 0.6667, 0.2567], ["H", 0.6667, 0.1667, 0.2567], ["H", 0.8333, 0.5, 0.2567], ["H", 0.0, 0.8333, 0.2567], ["H", 1.0, 0.3333, 0.2567], ["Sc", 0.4041, 0.7516, 0.7775], ["O", 0.3739, 0.1752, 0.7546], ["Tm", 0.1077, 0.8327, 0.8294], ["Tm", 0.0943, 0.6967, 0.67], ["O", 0.121, 0.9663, 0.9191], ["O", 0.3429, 0.4647, 0.6901], ["Sc", 0.3288, 0.0138, 0.6576], ["Sc", 0.8517, 0.512, 0.939], ["Sc", 0.3626, 0.2735, 0.7196], ["O", 0.6134, 0.8727, 0.7576], ["O", 0.6816, 0.7079, 0.7973], ["O", 0.4493, 0.1571, 0.9035], ["O", 0.4837, 0.9891, 0.6393], ["N", 0.6579, 0.8029, 0.639], ["Tm", 0.5449, 0.3624, 0.6581], ["N", 0.8878, 0.5228, 0.7473], ["Tm", 0.9187, 0.4761, 0.8751], ["O", 0.3505, 0.8389, 0.7469], ["O", 0.8727, 0.3386, 0.7958], ["O", 0.5931, 0.5017, 0.8658], ["O", 0.3259, 0.6307, 0.6399], ["O", 0.6888, 0.3423, 0.6331], ["O", 0.1224, 0.2781, 0.6365], ["O", 0.899, 0.7064, 0.9581], ["O", 0.1549, 0.1213, 0.722], ["O", 0.6422, 0.1883, 0.7466], ["Tm", 0.1206, 0.6988, 0.7455], ["N", 0.9071, 0.67, 0.8076], ["Sc", 0.1633, 0.1758, 0.9368], ["O", 0.0108, 0.5013, 0.6396], ["O", 0.9736, 0.9612, 0.6374], ["Sc", 0.0823, 0.2928, 0.8816], ["O", 0.0655, 0.9805, 0.8498], ["Tm", 0.4065, 0.2586, 0.8034], ["O", 0.5377, 0.7656, 0.6937], ["Sc", 0.5133, 0.2059, 0.9436], ["Sc", 0.1644, 0.5089, 0.9384], ["O", 0.8731, 0.9449, 0.6905], ["Sc", 0.7229, 0.3519, 0.773], ["Tm", 0.1488, 0.802, 0.9368], ["Sc", 0.2098, 0.6894, 0.8799], ["O", 0.5621, 0.1738, 0.8002], ["O", 0.579, 0.1252, 0.8571], ["Sc", 0.8207, 0.7947, 0.6605], ["N", 0.2971, 0.6848, 0.96], ["Sc", 0.8742, 0.764, 0.7727], ["O", 0.7402, 0.3566, 0.9079], ["O", 0.1803, 0.8426, 0.6356], ["O", 0.9781, 0.2891, 0.683], ["Sc", 0.697, 0.8836, 0.7203], ["N", 0.1985, 0.4958, 0.8942], ["O", 0.4671, 0.4675, 0.633], ["Sc", 0.5651, 0.5679, 0.7637], ["Sc", 0.4402, 0.0439, 0.7658], ["Sc", 0.704, 0.5653, 0.8246], ["N", 0.9389, 0.9654, 0.7827], ["Sc", 0.6255, 0.954, 0.6588], ["O", 0.177, 0.614, 0.7837], ["Sc", 0.8363, 0.3218, 0.6556], ["O", 0.6204, 0.9797, 0.9071], ["O", 0.3393, 0.1906, 0.9606], ["N", 0.0804, 0.6151, 0.8452], ["O", 0.2084, 0.9005, 0.6907], ["O", 0.0532, 0.8509, 0.7448], ["Sc", 0.4641, 0.9926, 0.8887], ["Sc", 0.5033, 0.6245, 0.6597], ["Sc", 0.0536, 0.9272, 0.7064], ["O", 0.967, 0.1208, 0.9137], ["O", 0.5073, 0.884, 0.8087], ["Sc", 0.5876, 0.3135, 0.8724], ["O", 0.9916, 0.4909, 0.9616], ["Tm", 0.7995, 0.1683, 0.916], ["O", 0.2433, 0.2564, 0.8964], ["O", 0.4923, 0.0294, 0.9615], ["O", 0.3937, 0.2377, 0.8497], ["Tm", 0.3539, 0.6248, 0.7178], ["O", 0.753, 0.4088, 0.8437], ["N", 0.2942, 0.9058, 0.8601], ["O", 0.8077, 0.1824, 0.9596], ["O", 0.3278, 0.832, 0.9134], ["O", 0.5502, 0.4354, 0.7304], ["N", 0.7634, 0.3666, 0.692], ["Tm", 0.5028, 0.8517, 0.9429], ["Tm", 0.9364, 0.3886, 0.7197], ["Tm", 0.8804, 0.8977, 0.9347], ["O", 0.1469, 0.3128, 0.8406], ["Tm", 0.0227, 0.0998, 0.821], ["O", 0.1764, 0.3468, 0.9589], ["Sc", 0.7196, 0.9066, 0.7948], ["O", 0.4112, 0.4641, 0.8175], ["N", 0.3785, 0.5607, 0.7604], ["Sc", 0.609, 0.1787, 0.7065], ["Tm", 0.7622, 0.2094, 0.8319], ["O", 0.6637, 0.3798, 0.9628], ["N", 0.1369, 0.5786, 0.7054], ["O", 0.6707, 0.0425, 0.6976], ["O", 0.814, 0.0535, 0.8247], ["Sc", 0.4308, 0.9983, 0.8265], ["Sc", 0.9933, 0.5429, 0.8066], ["O", 0.0194, 0.0278, 0.9645], ["Tm", 0.373, 0.4204, 0.8619], ["N", 0.8013, 0.1275, 0.6391], ["Sc", 0.1484, 0.05, 0.7652], ["O", 0.9335, 0.7268, 0.6853], ["O", 0.441, 0.1906, 0.6899], ["Tm", 0.2324, 0.0662, 0.8795], ["O", 0.6624, 0.5866, 0.6724], ["N", 0.273, 0.9863, 0.7972], ["O", 0.3613, 0.1776, 0.6356], ["N", 0.6841, 0.8306, 0.9567], ["N", 0.0264, 0.6296, 0.9101], ["O", 0.7336, 0.7175, 0.7375], ["Sc", 0.9614, 0.1226, 0.6599], ["O", 0.8901, 0.2692, 0.8727], ["Tm", 0.1736, 0.4484, 0.6642], ["Tm", 0.2325, 0.4322, 0.7972], ["Tm", 0.7584, 0.5589, 0.7125], ["O", 0.6104, 0.4372, 0.79], ["O", 0.1977, 0.2279, 0.7889]]}, "definitions": "The barrier for holes is the channel's valence edge less the insulator's, and that for electrons is the insulator's conduction edge less the channel's. By our own rule, the glass's valence edge passes over one filled level for every 20 anions, which in oxides usually puts it 0.2 to 0.7 eV under the highest, and with nitrogen can put it further. Its conduction edge passes over up to as many empty levels that are spread over fewer than ten atoms.", "run_times": ["r²SCAN and HSE06 on the channel's crystal in our DFT code (4 atoms): 11 s on 16 vCPUs (Intel Xeon).", "melt, quench and vibrations of the glass with PET-MAD, 6 runs (106 atoms): 1,634 to 2,168 s each on 4 vCPUs (AMD EPYC).", "r²SCAN relaxation of the glass in our DFT code, 6 runs (106 atoms): 230 to 506 s each on 16 vCPUs (Intel Xeon).", "levels of the glass in our DFT code, once with HSE06 and twice with dielectric-dependent PBE0, 6 runs (106 atoms): 268 to 772 s each on 16 vCPUs (AMD EPYC, Intel Xeon).", "melt and quench of the insulator on the channel with PET-MAD, 10 runs (287 atoms): 569 to 1,670 s each on 16 vCPUs (AMD EPYC, Intel Xeon).", "r²SCAN relaxation of the stack in our DFT code, 10 runs (377 atoms): 504 to 1,562 s each on 16 vCPUs (Intel Xeon)."]}